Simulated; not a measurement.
{"property": "core-level binding energies and their shifts (XPS)", "surface": "α-cristobalite SiO₂(101) with 4.9 single silanols per nm²", "species": "WCl5 (tungsten pentachloride), adsorbed whole. Its W is bonded to 1 O of the surface. It accepts 1 hydrogen bond.", "structure_from": "r²SCAN+rVV10 in our DFT code relaxed it, after a search with a learned potential. It's a structure in which the adsorbate stays whole, but not the lowest.", "series": ["Core levels after adsorption of compounds of W on α-cristobalite SiO₂(101) with 4.9 single silanols per nm², changing the ligands", "Core levels after adsorption of the compounds MCl5 on α-cristobalite SiO₂(101) with 4.9 single silanols per nm², changing the central atom M", "Core levels after adsorption of WCl5 on hydroxylated crystalline oxides, changing the oxide", "Core levels after adsorption of WCl5 on hydroxylated SiO₂, changing its form and face", "Core levels after adsorption of WCl5 on the metals, nitrides and oxides that meet in selective deposition, changing the surface", "Core levels after adsorption of WCl5 on α-cristobalite SiO₂(101), changing how the surface is ended"], "slab": "The slab was cut from the bulk crystal, with two sheets of tetrahedra. Its lowest layers are held at the bulk's places, and their cut bonds are capped with H. Its top was annealed with the learned potential PET-MAD-S 1.6, and r²SCAN+rVV10 then chose among several forms. Here its cell has 64 O, 32 Si, 16 H, W and 5 Cl in all, on 1.63 nm², which makes 0.61 of the added species per nm².", "definition": "A binding energy is the energy that takes one electron out of that atom's core shell, with the other electrons relaxed and the nuclei held, as in the main line of an X-ray photoelectron spectrum (XPS). It counts from the clean face's vacuum level, with the substrate's own lines held where they are on the clean face, as spectra are aligned in practice. A measured spectrum counts from the sample's Fermi level, and so lies several eV lower, so it's the distances between the lines here, the substrate's included, that compare with one. A shift is this line less the other, so that a positive one is a higher binding energy. Its initial-state part is the change in the depth of the shell's Kohn–Sham level without a hole, and its final-state part is the rest, which is negative where the hole is better screened. Satellites, multiplets and vibrations are left out.", "method": "Plane-wave PAW DFT in VASP 6.6.1, in r²SCAN, HSE06 and PBEsol, all on that one structure, with a cutoff of 450 eV, real-space projectors, Gaussian smearing of 0.05 eV, the Γ point, and the Coulomb kernel cut off across the vacuum. The PAW files are O, Si_GW, H, W_sv_GW and Cl_GW. Each energy is the difference of two self-consistent total energies, with and without the hole (ΔSCF). The hole is spherical and has no spin, and the rest of the core is frozen. The runs are spin-polarised, with the total moment held at 1 μB. The electron leaves the slab. Our own classical correction turns the thin slab, with a hole in every cell, into a thick solid with one hole. It treats the hole as a charge in a layered dielectric (after Komsa and Pasquarello, Phys. Rev. Lett. 110, 095505, 2013), whose permittivity is the slab's own answer to a field in r²SCAN. With a hole the bands' fillings are held, with few or no empty bands, so VASP's warnings of too few bands and of their order are expected. The energy is minimised until a step gains under 3 meV, or for at most 21 steps (twice, if those still gain over 30), in PBEsol from the ground state's orbitals, and then in each other functional from the last one's. That aims at the state which grows out of the ground state, though where the hole pulls an empty level down, electrons can drift into it. Charges are Bader's, from critic2, and count the hole's own. They're only a rough guide to a shift, since a hole makes its atom's basin swell, and the border between two atoms of one element moves easily. So a species' gain of Bader electrons overstates what the hole draws from the slab, most of all where its atom is bonded to the surface. A bond here is a distance within about 0.4 Å of the sum of two covalent radii.", "scale": "The calculation gives only differences, so each functional is made to match one measured line of each element, which no shift depends on: W 4f7/2 at 31.4 eV from the Fermi level in tungsten (as given by the X-Ray Data Booklet), with HSE06 made to match r²SCAN on a smaller cell of it; Cl 2p3/2 at 207.39 eV in HCl gas (as given by Beach, 1985); O 1s at 539.9 eV in H2O gas (as given by Ozaki et al., 2016); Si 2p3/2 at 107.1 eV in SiH4 gas (our estimate from the 107.3 eV that Ozaki et al., 2016 give for Si 2p, which we take for the doublet's centre).", "known_errors": "Our lab check was on OH, water and small molecules on oxides, half of them on TiO₂. r²SCAN missed 14 measured shifts between two lines of one element in one sample by 0.30 eV on average, or 11% of their mean size (HSE06 by 0.31 eV and PBEsol by 0.29 eV), and by 1.1 at most, and had the right sign in 14 of the 14 of 0.2 eV or more. It missed 4 distances between lines of unlike elements by 0.34 eV on average, or 0.16% (HSE06 by 0.26 eV and PBEsol by 0.53 eV), and by 0.5 at most. That met our own marks. It had no case like this one, with such a species on this sort of substrate, so these values' errors may be larger. A transition metal's own line in a compound is less sure: r²SCAN missed 6 measured shifts of Ti, Cr, Fe and Co between gases by 0.45 eV on average, or 18% (HSE06 by 0.30 eV). The scale of W is set in a metallic crystal, and carries over to other materials less well. On such scales r²SCAN's binding energies of gases were off from measurements by -0.1 to +0.1 eV for Sn, -1.2 to -0.3 eV for Ti, -1.1 to -0.3 eV for Cr, +0.3 to +0.4 eV for Fe and +0.2 to +0.9 eV for Co (at most 0.3%), and no other element was tested. A distance between such a line and another element's has that error too, and shifts between like compounds should be surer. On the molecules by which we chose the PAW files, r²SCAN's shifts differed on average from those of all-electron PySCF, whose whole core relaxes, by 0.07 eV for W (1%; 4 molecules; 0.03 eV in the final-state part alone), 0.09 eV for Cl (3%; 7 molecules; 0.03 eV in the final-state part alone), 0.03 eV for O (2%; 8 molecules; 0.05 eV in the final-state part alone) and 0.18 eV for Si (7%; 6 molecules; 0.11 eV in the final-state part alone). In tests on a few insulators and semiconductors, a line moved by 0.03 eV on average and 0.16 at most with the holes twice as far apart, at the same coverage (21 holes, in PBEsol); by 0.03 eV on average and 0.10 at most with a thicker slab (9 holes, in PBEsol); by 0.01 eV on average and 0.08 at most with a finer k-mesh (15 holes, in PBEsol); by 0.03 eV on average and 0.13 at most with a cutoff of 600 eV and exact projectors (9 holes, in r²SCAN). Between our thin slabs of one compound, the distance of the substrate's own lines from each other varies by up to about 0.4 eV (0.7 in SrTiO₃). No shift of a surface species from a free molecule was checked against measurements, and such a one also has the error of the face's vacuum level. The lines are for this coverage, and include the field of the species in the other cells. In three PBEsol tests outside metals, a quarter of the coverage moved a line by 0.14 to 0.37 eV, or 14 to 27% of the species' change to the vacuum level. A line also depends on its structure: bonds 0.02 Å shorter moved one molecule's Hf 4f by 0.22 eV.", "substrate": {"about": "Its own lines are of a hole on one atom near the clean slab's middle, which is only 4 Å under its outermost atoms, moved by their initial-state shifts to the mean of that element's atoms there.", "binding_energy_eV": {"Si 2p3/2": {"r²SCAN": 108.64, "HSE06": 108.69, "PBEsol": 108.4}, "O 1s": {"r²SCAN": 537.97, "HSE06": 537.95, "PBEsol": 537.94}}, "electronic_permittivity_in_the_slab's_middle_in_r²SCAN": 2.2, "change_of_the_vacuum_level_from_the_clean_face's_in_r²SCAN_eV": 0.35}, "lines": [{"line": "W 4f7/2", "atom": "W1", "which_is": "W in WCl5, bonded to 5 Cl, and to O of the surface", "atoms_like_it_with_itself": 1, "bond_lengths_ang": {"Cl": [2.24, 2.29, 2.29, 2.31, 2.35], "surface O": [2.24]}, "height_over_the_clean_face's_outermost_heavy_atom_ang": 1.8, "doubt": "The atom has a moment, so its measured line is split by the hole's spin, and this is only about the mean of those parts.", "binding_energy_eV": {"r²SCAN": 41.03, "HSE06": 41.34, "PBEsol": null}, "why_null": {"PBEsol": "Without a hole it has no gap, and so isn't the insulator that the correction for the hole's images needs."}, "shifts": [{"from": "free WF6's W bonded to 6 F", "eV": {"r²SCAN": -4.84, "HSE06": -5.11}, "initial-state_part_in_r²SCAN_eV": -2.89, "final-state_part_in_r²SCAN_eV": -1.95}], "in_r²SCAN": {"bader_charge_without_and_with_the_hole_e": [2.31, 2.05], "species'_gain_of_bader_electrons_with_the_hole": 0.15, "moment_without_and_with_the_hole_muB": [0.8, 0.68], "correction_for_the_hole's_images_already_included_eV": 2.25}}, {"line": "Cl 2p3/2", "atom": "Cl2", "which_is": "Cl in WCl5, bonded to W", "atoms_like_it_with_itself": 2, "bond_lengths_ang": {"W": [2.35]}, "hydrogen_bonds": ["accepted from O, 2.45 Å from the H"], "height_over_the_clean_face's_outermost_heavy_atom_ang": 2.3, "binding_energy_eV": {"r²SCAN": 204.39, "HSE06": 204.42, "PBEsol": null}, "why_null": {"PBEsol": "Without a hole it has no gap, and so isn't the insulator that the correction for the hole's images needs."}, "shifts": [{"from": "free HCl's Cl bonded to H", "eV": {"r²SCAN": -3.0, "HSE06": -2.97}, "initial-state_part_in_r²SCAN_eV": -0.48, "final-state_part_in_r²SCAN_eV": -2.52}], "in_r²SCAN": {"bader_charge_without_and_with_the_hole_e": [-0.53, 0.08], "species'_gain_of_bader_electrons_with_the_hole": 0.09, "correction_for_the_hole's_images_already_included_eV": 2.26}}, {"line": "Cl 2p3/2", "atom": "Cl3", "which_is": "Cl in WCl5, bonded to W", "atoms_like_it_with_itself": 3, "bond_lengths_ang": {"W": [2.29]}, "height_over_the_clean_face's_outermost_heavy_atom_ang": 1.2, "doubt": "Its energy was slow to settle, probably as electrons drifted into a level that the hole pulls down. So every functional's value may include some or all of that transfer, and a measured line may be split, or lie higher. ", "binding_energy_eV": {"r²SCAN": 204.64, "HSE06": 204.63, "PBEsol": null}, "why_null": {"PBEsol": "Without a hole it has no gap, and so isn't the insulator that the correction for the hole's images needs."}, "shifts": [{"from": "free HCl's Cl bonded to H", "eV": {"r²SCAN": -2.75, "HSE06": -2.76}, "initial-state_part_in_r²SCAN_eV": 0.04, "final-state_part_in_r²SCAN_eV": -2.79}], "in_r²SCAN": {"bader_charge_without_and_with_the_hole_e": [-0.47, 0.08], "species'_gain_of_bader_electrons_with_the_hole": 0.09, "correction_for_the_hole's_images_already_included_eV": 2.22}}, {"line": "O 1s", "atom": "O4", "which_is": "surface O bonded to H and Si, and to W of the species", "atoms_like_it_with_itself": 1, "bond_lengths_ang": {"H": [0.99], "Si": [1.68], "species W": [2.24]}, "hydrogen_bonds": ["donated to O, 1.98 Å from the H"], "height_over_the_clean_face's_outermost_heavy_atom_ang": -0.2, "binding_energy_eV": {"r²SCAN": 539.17, "HSE06": 539.2, "PBEsol": null}, "why_null": {"PBEsol": "Without a hole it has no gap, and so isn't the insulator that the correction for the hole's images needs."}, "shifts": [{"from": "the substrate's own line", "eV": {"r²SCAN": 1.19, "HSE06": 1.25}, "initial-state_part_in_r²SCAN_eV": 1.41, "final-state_part_in_r²SCAN_eV": -0.22}], "in_r²SCAN": {"bader_charge_without_and_with_the_hole_e": [-1.58, null], "correction_for_the_hole's_images_already_included_eV": 2.11}}], "agreement_of_the_functionals": {"shifts_whose_sign_they_agree_on": 4, "shifts_whose_sign_they_disagree_on": 0, "their_mean_span": "0.09 eV, or 3% of the shifts' mean size"}, "clean_face's_top_atoms'_binding_energies_in_r²SCAN_eV": ["O bonded to H and Si, 0.3 Å deep: 538.52", "O bonded to 2 Si, 1.3 Å deep: 538.13", "O bonded to 2 Si, 1.9 Å deep: 538.04", "O bonded to 2 Si, 2.9 Å deep: 537.98"], "structure": {"about": "In Å, with z along the outward normal. The atoms with lines are numbered, and the rest of the species and the slab's nearest atoms follow.", "cell_ang": [[12.857, 0.0, 0.0], [-2.052, 12.692, 0.0], [0.0, 0.0, 23.0]], "atoms": ["W1 0.00 0.00 0.00", "Cl2 1.20 1.96 0.50", "Cl3 -1.76 1.30 -0.65", "O4 0.74 0.42 -2.07", "Cl -1.10 -1.89 -0.75", "Cl -0.68 -0.30 2.12", "Cl 1.94 -1.20 0.09", "H 1.69 0.64 -1.96", "Si 0.36 -0.14 -3.61", "H 0.60 3.57 -1.24", "O 0.89 0.99 -4.62", "O 1.17 -1.51 -3.79", "H -2.29 3.69 -1.78", "O -1.19 -0.44 -3.78", "O 3.66 0.85 -1.88", "H 4.07 0.02 -1.59", "O -3.17 3.80 -2.19", "O -2.53 1.75 -3.79", "O 0.03 -3.86 -3.16", "O 2.85 2.48 -3.62", "O 0.01 4.12 -1.77", "Si 1.65 2.43 -4.69", "O 4.30 -2.61 -2.14"]}, "run_times": ["the ground state of a slab in VASP, in PBEsol and then r²SCAN and then HSE06, with its answer to a field (118 atoms): 2,554 s on 16 vCPUs (Intel Xeon).", "a core hole of a slab in VASP, in PBEsol and then r²SCAN and then HSE06, 4 runs (118 atoms): 1,692 to 2,553 s each on 16 vCPUs (AMD EPYC, Intel Xeon)."]}